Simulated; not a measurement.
{"formula": "Ba3Sn2O7", "space_group": "I4/mmm", "property": "point defect", "of": {"defect": "K on Ba's site", "site": ["Ba", "4e", 0, 0, 0.1853]}, "method": {"name": "DD-RSH-CAM supercell at one k-point, with the atoms held where r²SCAN left them after a search in PBEsol, and corrected for its size", "program": "VASP 6.6.1, with our DFT code for the band gap and the permittivities, and pydefect 0.10.1 for the correction", "known_error": "Four deep acceptors' levels were 0.4 to 1.2 eV deeper than measured."}, "notes": ["Charges from +1 to −1 were calculated, in a supercell of 108 atoms whose images lie 12.4 Å apart. There, at one mean-value k-point, away from Γ, VASP relaxed eleven defect structures with PBEsol, and then, with r²SCAN, the best at each charge that the defect held. A relaxation stops, often at its first step in the second functional, once it is predicted to gain under 4 meV more in the first or 8 meV in the second, and that gain is counted. One that runs out of steps may have up to 50 meV left. The size correction (after Kumagai and Oba) uses a static permittivity of 14.0 to 18.8 by axis. Of two sites it is on the one that is lowest at a charge of −1, by 0.28 eV in PBEsol. Its other charges were started only there, and on another site its levels may differ.", "VASP then ran DD-RSH-CAM on three of the defect's structures and on the perfect cell, with the atoms held. Those are the states that were stable in r²SCAN or might become so, and the hybrid hasn't tested any other charge. The valence-band top is the perfect cell's highest level, moved by r²SCAN's step from its k-point to the true top, and the gap of 4.8 eV is DD-RSH-CAM's by our DFT code. These values leave out spin–orbit coupling, which hardly changes the ground state's gap. DD-RSH-CAM's share of exact exchange falls from 100% at short range to 24% at long range, which is the inverse of the crystal's electronic permittivity, and is half way between at 0.3 Å.", "This K has no valence electron left to give once the defect's charge is −1, so at +1 the further holes are on the host's atoms. Only the nearest neighbours are listed, so longer bonds may be left out.", "The remaining notes are on the crystal's structure and ground state.", "The gap in r²SCAN is typically 20 to 30% too narrow, by our tests."], "caution": "Some of these results are doubtful; see the notes after them.", "values": {"host_band_gap_eV": 4.84, "stable_charges": [1, 0, -1], "further_charges_may_be_stable": true, "transition_levels": [{"charges": "+1/0", "above_valence_band_eV": 1.08, "below_conduction_band_eV": 3.76}, {"charges": "0/-1", "above_valence_band_eV": 1.72, "below_conduction_band_eV": 3.11}]}, "structure": {"cell": {"a": 4.148, "c": 21.564}, "sites": [["Ba", "2a", 0, 0, 0], ["Ba", "4e", 0, 0, 0.1853], ["Sn", "4e", 0, 0, 0.4038], ["O", "2b", 0, 0, 0.5], ["O", "4e", 0, 0, 0.3084], ["O", "8g", 0, 0.5, 0.0952]], "relaxed_in": "r²SCAN", "starting_structure": "a calculated one from the Open Quantum Materials Database"}, "ground_state": {"method": "r²SCAN", "program": "our DFT code", "energy_above_hull_meV_per_atom": 0, "magnetic_order": "none"}, "notes_on_the_results": {"notes": ["As the Fermi level rises through the gap, the defect's charge goes from +1 to 0, then −1. (+1/0) lies 1.08 eV above the valence-band top and 3.76 eV below the conduction-band bottom. (0/−1) lies 1.72 eV above the valence-band top and 3.11 eV below the conduction-band bottom.", "Counting from the valence-band top, the study from r²SCAN's energies, in HSE06's gap of 3.5 eV, has (0/−1) at 0.77 eV. That puts (0/−1) 2.77 eV below HSE06's conduction-band bottom. That study's energy at a charge of 0 isn't plain r²SCAN's, whose self-interaction tends to spread a carrier. The trapped hole's energy is taken from its orbital, as calculated in the same structure without that carrier.", "At a charge of −1, it has 9 O at 2.69 to 3.02 Å, where Ba had 9 O at 2.65 to 2.94 Å. At a charge of 0, with one unpaired electron and 86% of the atoms' spin on one O, it has 9 O at 2.76 to 3.03 Å, where Ba had 9 O at 2.65 to 2.94 Å. At a charge of +1, it has 9 O at 2.84 to 3.13 Å and 2 Sn at 3.45 Å, where Ba had 9 O at 2.65 to 2.94 Å and 2 Sn at 3.51 Å, and one O atom has moved 1.0 Å off its site, and two O have formed a bond of 1.57 Å.", "At a charge of +1, DD-RSH-CAM leaves a force of 1.2 eV/Å, net of any in the perfect cell, on an atom, so that state might gain up to some tenths of an eV by relaxing. With self-interaction taken out, the study in r²SCAN traps a hole 0.77 eV from the valence-band top, at a charge of 0. Methods can differ by half an eV or more on such a carrier, even on one structure.", "No starting structure put a second hole into the first one's distortion, so a state with two may lie lower than any here, which would deepen its level or add one.", "In the study in r²SCAN, the last hole at a charge of +1 is bound hardly more deeply, if at all, than one that traps itself in the perfect crystal, which gains 0.39 eV with its self-interaction avoided. So it may belong or pass to the host, and that charge may not be stable. In our tests on nine oxides of Zn, Cd or main-group metals, DD-RSH-CAM's gap was always wider than the measured one, by 0.7 eV on average. So this gap may be too wide, and levels may lie nearer one edge or both than is given."]}, "run_times": {"this_property": ["Our DFT code, r²SCAN DFPT permittivity and Born charges with their ground state (12 atoms, 100 k-points, further k-points of its own for the field's response): 11 s on 16 vCPUs (AMD EPYC).", "Our DFT code, RPA@r²SCAN dielectric matrix at one q-point with its ground state (12 atoms, 9 k-points, 774 empty bands, 150 eV screening cutoff): 14 s on 16 vCPUs (AMD EPYC).", "Our DFT code, DD-RSH-CAM single point (12 atoms, 64 k-points): 15 min on 16 vCPUs (Intel Xeon).", "Our DFT code, DD-RSH-CAM's screened stand-in single point with band energies (12 atoms, 64 k-points, bands at 1 k-point): 15 min on 16 vCPUs (Intel Xeon).", "Our DFT code, r²SCAN single point (12 atoms, 64 k-points): 6 s on 4 vCPUs (Intel Xeon 6975P-C).", "Our DFT code, HSE06 single point with band energies (12 atoms, 64 k-points, bands at 1 k-point): 16 min on 16 vCPUs (Intel Xeon).", "Our DFT code, r²SCAN single point with band energies (12 atoms, 147 k-points, bands at 4 k-points): 6 s on 4 vCPUs (AMD EPYC).", "Our DFT code, r²SCAN DFPT Γ-point phonons, permittivity and Born charges with their ground state (12 atoms, 100 k-points, further k-points of its own for the field's response): 27 s on 16 vCPUs (AMD EPYC).", "pydefect, finite-size charge corrections, 20 runs: 2 to 4 s each on 4 vCPUs, summing to 45 s.", "Its runs, timed or not, include those on the perfect crystal, and the semilocal search for the defect's structures."]}}